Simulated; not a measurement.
{"formula": "Mg4Pd3Sn8", "space_group": "P-4m2", "property": "electric field gradients and quadrupole couplings", "method": {"name": "r²SCAN", "program": "our DFT code", "known_error": "In our tests on 74 crystals, 83 quadrupole couplings of various elements lay typically 10% from the measured ones, and within 25% four times in five, though small ones can be far off."}, "notes": ["The gradients are for atoms at rest. Vzz is the tensor's principal value of largest size. A coupling is the size of eQVzz/h, for the isotope's tabulated quadrupole moment Q (Stone, IAEA, INDC(NDS)-0833, 2021). A site's number counts its element's sites in the structure's order.", "Spin–orbit coupling is left out, which can move the gradients at and beside Sn. In our tests it moved some heavy elements' by next to nothing, and Bi's in Bi₂Se₃ by over half.", "The remaining notes are on the crystal's structure and ground state.", "r²SCAN puts grey tin, the reference for Sn, about 0.1 eV per atom too far below white tin, the metal (against the real difference in Mehl et al., arXiv:2010.07168). So a metal's formation energy can be about 0.1 eV too high for each Sn atom, as our fit to measured intermetallics also finds, with a wide scatter. That changes its energy above the hull only where elemental Sn is a competing phase."], "caution": "Some of these results are doubtful; see the notes after them.", "values": {"sites": {"Mg1": {"Vzz_1e21_V_per_m2": 0.38, "asymmetry": 0.4, "Vzz_axis": "along c", "isotope": "25Mg", "quadrupole_coupling_size_MHz": 1.85, "highest_NQR_line_MHz": 0.539}, "Mg2": {"Vzz_1e21_V_per_m2": -1.15, "asymmetry": 0.36, "Vzz_axis": "at right angles to c", "isotope": "25Mg", "quadrupole_coupling_size_MHz": 5.56, "highest_NQR_line_MHz": 1.63}, "Pd1": {"Vzz_1e21_V_per_m2": 0.92, "asymmetry": 0.0, "isotope": "105Pd", "quadrupole_coupling_size_MHz": 14.7, "highest_NQR_line_MHz": 4.4}, "Pd2": {"Vzz_1e21_V_per_m2": 3.83, "asymmetry": 0.0, "isotope": "105Pd", "quadrupole_coupling_size_MHz": 61.1, "highest_NQR_line_MHz": 18.3}, "Pd3": {"Vzz_1e21_V_per_m2": -0.91, "asymmetry": 0.0, "isotope": "105Pd", "quadrupole_coupling_size_MHz": 14.6, "highest_NQR_line_MHz": 4.38}, "Sn1": {"Vzz_1e21_V_per_m2": -5.31, "asymmetry": 0.46}, "Sn2": {"Vzz_1e21_V_per_m2": -6.7, "asymmetry": 0.36}, "Sn3": {"Vzz_1e21_V_per_m2": -10.7, "asymmetry": 0.0}, "Sn4": {"Vzz_1e21_V_per_m2": 3.0, "asymmetry": 0.45}}}, "structure": {"cell": {"a": 4.372, "c": 17.885}, "sites": [["Mg", "2g", 0, 0.5, 0.0978], ["Mg", "2g", 0, 0.5, 0.5901], ["Pd", "1a", 0, 0, 0], ["Pd", "1b", 0.5, 0.5, 0], ["Pd", "1c", 0.5, 0.5, 0.5], ["Sn", "2e", 0, 0, 0.2862], ["Sn", "2f", 0.5, 0.5, 0.2286], ["Sn", "2g", 0, 0.5, 0.4116], ["Sn", "2g", 0, 0.5, 0.9042]], "relaxed_in": "r²SCAN", "starting_structure": "a calculated one from the Alexandria database"}, "ground_state": {"method": "r²SCAN", "program": "our DFT code", "energy_above_hull_meV_per_atom": 111, "magnetic_order": "none"}, "notes_on_the_results": {"notes": ["At Mg1, a coarser mesh of k-points changes the gradient by 6%.", "The gradient at Pd1, Pd2 and Pd3 is what is left of large parts that cancel. In our repeats of gradients over 0.3 × 10²¹ V/m² that passed our other checks, our DFT code's and VASP's sizes differed by over a quarter at 3 of 36 sites of Pd and 12 of 55 of Pt.", "At Pd1, Pd2, Pd3, Sn1, Sn2, Sn3 and Sn4, a coarser mesh of k-points may change the gradient by up to a quarter, or by 0.04 × 10²¹ V/m² where it is small."]}, "run_times": {"this_property": ["Our DFT code, r²SCAN single point with electric field gradients (15 atoms, 576 k-points): 37 s on 16 vCPUs (Intel Xeon).", "Our DFT code, r²SCAN single point with electric field gradients (15 atoms, 256 k-points): 33 s on 4 vCPUs (AMD EPYC).", "Together these used 12 vCPU-minutes."]}}